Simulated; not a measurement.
{"formula": "SrScPt2Al", "space_group": "I-4m2", "property": "orbital make-up of the electronic states", "method": {"name": "r²SCAN, with Löwdin's projections of the states", "program": "our DFT code", "known_error": "In our tests on 61 crystals, our DFT code and VASP agreed within 0.05 eV on a centre and 1 point on a share nine times in ten, but another choice of orbitals often changes a share by 10 to 60% of itself, and typically moves a centre by 0.1 eV, or by 0.3 for an early metal's d and 0.7 for a metal's p."}, "notes": ["Our DFT code projects the states on free atoms' orbitals, made orthogonal by Löwdin's method, and our own script averages over energy, so counts and shares are approximate.", "A shell's centre is the mean energy of the middle 80% of its filled states, over all its element's atoms, and its marks are the means around their 10% and 90% points. Its count includes its share of the bonds, so a formally empty shell has one too.", "Energies are from the Fermi level, and states are counted down to −12 eV, or −17 for Sc 3d and Al 3p. A shell may have gaps between its marks, so its centre is a mean and needn't be a level. Weight in a distant band can pull a mark far out, and the centre too.", "Densities of states are of both spins, and are converged to about 5%, except beside narrow peaks and in dips. Those at the Fermi level are averaged over about 0.1 eV, so beside a steep edge they take in its tail.", "The rest of the states lies in shells that aren't named, such as most elements' outer s, or in no orbital, as between the atoms. Most metals' empty p shells aren't projected on, so their neighbours' counts and shares take in part of that weight.", "The empty d shell of Sr is projected on for the shares, and not for the counts.", "The d shells of Sr and Sc are wide enough to take in part of the neighbours' states, so their weight in the filled states and at the Fermi level can be too high.", "These states are calculated without spin–orbit coupling, which would split Pt 5d."], "structure": {"cell": {"a": 4.272, "c": 11.72}, "sites": [["Sr", "2a", 0, 0, 0], ["Sc", "2c", 0, 0.5, 0.25], ["Pt", "4e", 0, 0, 0.3827], ["Al", "2d", 0, 0.5, 0.75]], "relaxed_in": "r²SCAN", "starting_structure": "a calculated one from the Open Quantum Materials Database"}, "values": {"filled_shells": {"Sc 3d": {"electrons_per_atom": 1.8, "centre_eV": -2.8, "lower_mark_eV": -5.0, "upper_mark_eV": -0.3}, "Pt 5d": {"electrons_per_atom": 9.1, "centre_eV": -3.73, "lower_mark_eV": -4.7, "upper_mark_eV": -2.7}, "Al 3p": {"electrons_per_atom": 2.4, "centre_eV": -3.17, "lower_mark_eV": -5.4, "upper_mark_eV": -0.3}}, "states_at_the_fermi_level_per_eV_per_atom": 0.58, "mean_states_per_eV_per_atom_in_ranges_from_the_fermi_level": {"−1.5 to 0 eV": 0.38, "−0.3 to 0 eV": 0.52, "0 to 0.3 eV": 0.61, "0 to 1.5 eV": 0.63}, "shares_at_the_fermi_level_percent": {"Al 3p": 24, "Sc 3d": 23, "Sr 4d": 17, "Pt 5d": 13, "the rest": 23}, "states_at_the_fermi_level_per_eV_per_atom_of_its_element": {"Sr 4d": 0.49, "Sc 3d": 0.66, "Pt 5d": 0.19, "Al 3p": 0.7}}, "ground_state": {"method": "r²SCAN", "program": "our DFT code", "energy_above_hull_meV_per_atom": 33, "magnetic_order": "none"}, "notes_on_the_results": {"notes": ["Within 1.5 eV of the Fermi level the density of states, per eV and atom and averaged over about 0.1 eV, is highest (0.80) at +0.55 eV. It stays above half of that from −0.72 to +1.33 eV. Within 1.5 eV of the Fermi level it is lowest (0.14) at −0.90 eV."]}, "run_times": {"this_property": ["Our DFT code, r²SCAN single point with density of states, 2 runs (5 atoms, 9×9×9 k-mesh, 16×16×16 k-mesh for the density of states): 54 to 55 s each on 4 vCPUs (AMD EPYC).", "Of these, the runs added for the analysis of the shells (methods run: r²SCAN) used 3.6 vCPU-minutes.", "Of these, the runs added for the analysis of the Fermi level (methods run: r²SCAN) used 3.7 vCPU-minutes.", "A calculation may also rest on runs that weren't added for it."]}}